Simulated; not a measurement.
{"formula": "MoF5", "space_group": "C2/m", "property": "orbital make-up of the electronic states", "method": {"name": "r²SCAN+U+rVV10 (U = 2.7 eV on Mo), with Löwdin's projections of the states", "program": "our DFT code", "known_error": "In our tests on eleven compounds of Cr to Ni, VASP's U, which acts on other orbitals than our DFT code's, gave the d states 1 to 9 points more of the valence edge, in one made the lowest empty state another band's, and moved the d states' centre up by up to 0.4 eV and the anion's p down by up to 0.6 in the five where those were compared, while another choice of orbitals often changes a share by 10 to 60% of itself."}, "notes": ["Our DFT code projects the states on free atoms' orbitals, made orthogonal by Löwdin's method, and our own script averages over energy, so counts and shares are approximate.", "A shell's centre is the mean energy of the middle 80% of its filled states, over all its element's atoms, and its marks are the means around their 10% and 90% points. Its count includes its share of the bonds, so a formally empty shell has one too.", "What a shell has below the lowest energy that is counted, as in the 2s bands of N, O and F, is left out, so its count can be short.", "Energies are from the valence-band top, and states are counted down to −12 eV. A shell may have gaps between its marks, so its centre is a mean and needn't be a level. Weight in a distant band can pull a mark far out, and the centre too.", "The U lowers the filled states of the shell that it acts on and raises the empty ones, so these figures depend on its size.", "The shares of the highest filled and the lowest empty state are means over any states that are degenerate with them. Those within 0.3 eV can differ, since a flatter band nearby can outweigh that state.", "The rest of the states lies in shells that aren't named, such as most elements' outer s, or in no orbital, as between the atoms. Most metals' empty p shells aren't projected on, so their neighbours' counts and shares take in part of that weight.", "The remaining notes are on the crystal's structure and ground state.", "r²SCAN+U+rVV10 can choose the wrong magnetic order, or give one to a crystal that really has none.", "A U can give moments to a compound with one d electron that really has none, as it does the metal SrVO₃, and VO₂, whose ions really pair."], "caution": "The crystal's structure or ground state is in some doubt; see the notes after the results.", "structure": {"cell": {"a": 9.359, "b": 14.082, "c": 4.917, "beta": 98.99}, "sites": [["Mo", "4g", 0, 0.207, 0], ["Mo", "4i", 0.2605, 0, 0.7447], ["F", "4i", 0.1286, 0, 0.4309], ["F", "4i", 0.3427, 0, 0.1045], ["F", "8j", 0.1118, 0.1879, 0.332], ["F", "8j", 0.118, 0.2967, 0.8776], ["F", "8j", 0.1275, 0.1025, 0.8697], ["F", "8j", 0.1249, 0.4058, 0.3631]], "relaxed_in": "r²SCAN+U+rVV10 (U = 2.7 eV on Mo)", "starting_structure": "a calculated one from the Materials Project"}, "values": {"filled_shells": {"Mo 4d": {"electrons_per_atom": 3.1, "centre_eV": -5.37, "lower_mark_eV": -7.2, "upper_mark_eV": -0.2}, "F 2p": {"electrons_per_atom": 5.4, "centre_eV": -4.41, "lower_mark_eV": -6.6, "upper_mark_eV": -3.1}}, "shares_within_0.3_eV_of_the_valence_band_top_percent": {"Mo 4d": 53, "F 2p": 44, "the rest": 3}, "shares_within_0.3_eV_of_the_conduction_band_bottom_percent": {"Mo 4d": 67, "F 2p": 29, "the rest": 4}, "shares_of_the_highest_filled_state_percent": {"Mo 4d": 52, "F 2p": 45, "the rest": 3}, "shares_of_the_lowest_empty_state_percent": {"Mo 4d": 66, "F 2p": 28, "the rest": 6}}, "ground_state": {"method": "r²SCAN+U+rVV10", "program": "our DFT code", "energy_above_hull_meV_per_atom": 0, "magnetic_order": "ferrimagnetic"}, "notes_on_the_results": {"notes": ["The remaining notes are on the crystal's structure and ground state.", "Its opposed Mo moments are equal, as in an antiferromagnet, and it counts as ferrimagnetic only because no symmetry relates their sites.", "The electrons with a U may settle in several states, and this is the lowest that a search found in this cell.", "The gap in r²SCAN+U+rVV10 may be too narrow, but a U on Mo or W can also open a gap in a crystal that is really a metal."]}, "run_times": {"this_property": ["Our DFT code, r²SCAN+U+rVV10 single point with density of states (24 atoms, 80 k-points, 588-point k-mesh for the density of states, spin-polarised): 1.9 min on 16 vCPUs (AMD EPYC)."]}}